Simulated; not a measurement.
{"formula": "Hf5Si3", "space_group": "P6_3/mcm", "property": "surface energy and work function", "of": {"face": "(1 0 -1 1)", "termination": "half a plane of Hf, with Si at 0.59 Å beneath it as cut"}, "method": {"name": "r²SCAN on a slab", "program": "dft", "known_error": "In our r²SCAN tests, work functions were 0.2 eV too low on average and up to 0.7 (37 faces of 16 crystals), and five elements' mean surface energies within 21% of measurement; compounds' are untested."}, "notes": ["The surface stress is rough: in our test on one face of a metal, it went from 0.8 to 1.9 N/m with the mesh and the thickness.", "The cut leaves half of one plane on each side, and a face that ends in a whole plane can have very different values.", "The cut breaks 26.2 Hf–Hf (2.74 to 3.44 Å) and 23.3 Hf–Si (2.70 to 2.95 Å) bonds per nm², for the two new faces together.", "The slab is bare and stoichiometric. A learned potential (PET-OMat) chose its cut and starting positions, from which r²SCAN relaxed it. A reconstruction may have been missed, and no other thickness was tried.", "The values leave out spin–orbit coupling."], "values": {"surface_energy_J_per_m2": 2.2, "work_function_eV": 3.63, "tensile_surface_stress_averaged_over_directions_N_per_m": 2.5, "outer_atoms_move_out_from_slab_middle_A": {"Hf": -0.26}}, "structure": {"cell": {"a": 7.863, "c": 5.479}, "sites": [["Hf", "4d", "1/3", "2/3", 0], ["Hf", "6g", 0.2529, 0, 0.25], ["Si", "6g", 0.6096, 0, 0.25]], "relaxed_in": "r²SCAN", "starting_structure": "a calculated one from the Materials Project", "slab": {"atoms": 48, "thickness_A": 12.8, "surface_cell": {"a": 7.86, "b": 9.58, "gamma": 65.8}}}, "ground_state": {"method": "r²SCAN", "program": "dft", "energy_above_hull_meV_per_atom": 38, "magnetic_order": "none"}, "notes_on_the_results": {"notes": ["Another cut of this face gives 2.24 J/m², as the mean of its two sides."]}, "run_times": {"this_property": ["The learned potential PET-OMat, first guess at the structure, which DFT may not use (16 atoms): 7 s on 4 vCPUs (Intel Xeon).", "The learned potential PET-OMat, screening and relaxations of candidate slabs, 3 runs (at most 112 atoms): from 68 s (1 face) to 2.7 min (11 faces) on 16 vCPUs (AMD EPYC), summing to 5.1 min.", "r²SCAN relaxation in a fixed cell, 2 runs (32 atoms, cell with vacuum, 5 steps): 1.7 min (25 k-points) and 2.2 min (35 k-points) on 4 vCPUs (AMD EPYC).", "r²SCAN relaxation in a fixed cell, 3 runs (cell with vacuum): from 79 s (48 atoms, 20 k-points, 5 steps) to 3.2 min (48 atoms, 20 k-points, 6 steps) on 16 vCPUs (AMD EPYC), summing to 6.4 min.", "r²SCAN single point, 5 runs: from 22 s (16 atoms, 588 k-points) to 12 min (32 atoms, 336 k-points) on 4 vCPUs, summing to 23 min.", "r²SCAN single point (64 atoms, 28 k-points, cell with vacuum): 5 s on one H100 GPU.", "r²SCAN single point, 3 runs (cell with vacuum): from 46 s (32 atoms, 70 k-points) to 2.8 min (48 atoms, 42 k-points) on 16 vCPUs, summing to 4.7 min.", "Together these used 6.1 vCPU-hours and 5 s of an H100.", "These runs were for 5 cuts of its faces together."]}}